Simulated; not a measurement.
{"series": "The open step along [11-2] between (111) terraces, on the (354) faces of fcc crystals", "what_changes": "the crystal", "about": "These values are gathered from the members' own records, and the series may have further members that aren't given here. A pair of members is compared in the methods that have both. The methods disagree on it if two put it in opposite orders, each by more than any stated margin, and it's otherwise too close to tell if one is within that margin. Signs are counted likewise. A percentage is null where the mean size is within the margin. Agreement between methods doesn't show that they're right.", "quantities": [{"quantity": "the step's energy, in meV/Å", "methods_and_checks": [{"for": ["Al"], "about": "Single points in VASP on PBEsol's structures, each stretched to the method's own bulk lattice, at 0 K and with no reconstruction. The slabs are about 24 Å thick, with 0.6 eV of smearing. The k-mesh is about 1.4 times as dense each way as our usual one. The method missed our check against 13 measured step energies: r²SCAN+rVV10 was within 20% on Cu, Ag, Pt and Pb, but far off on TiN(111) and Nb(110). Its dipoles were 28% and 76% under two measured ones."}, {"for": ["Cu", "Ir", "Ni", "Pt", "Rh"], "about": "Single points in VASP on PBEsol's structures, each stretched to the method's own bulk lattice, at 0 K and with no reconstruction. The slabs are about 18 Å thick, with 0.3 eV of smearing. The method missed our check against 13 measured step energies: r²SCAN+rVV10 was within 20% on Cu, Ag, Pt and Pb, but far off on TiN(111) and Nb(110). Its dipoles were 28% and 76% under two measured ones."}, {"for": ["fcc Co"], "about": "Single points in VASP on PBEsol's structures, each stretched to the method's own bulk lattice, at 0 K and with no reconstruction. The slabs are about 18 Å thick, with 0.3 eV of smearing. The method missed our check against 13 measured step energies: r²SCAN+rVV10 was within 20% on Cu, Ag, Pt and Pb, but far off on TiN(111) and Nb(110). Its dipoles were 28% and 76% under two measured ones. For cobalt, r²SCAN+rVV10 may be unreliable. Unlike PBEsol, RPBE and the LDA, it puts the fcc crystal below the hcp one in our runs, and its energies of steps on fcc Co(100) are 53 to 71% above PBEsol's."}], "members": [{"member": "Al", "note": "The thinner slab moves PBEsol's dipole of -0.055 debye by 0.033, so the dipoles are only rough.", "r²SCAN+rVV10": 102.2, "PBEsol": 95.1, "RPBE": 76.7, "LDA": 92.9}, {"member": "Cu", "r²SCAN+rVV10": 146.0, "PBEsol": 141.5, "RPBE": 103.0, "LDA": 152.4}, {"member": "Ir", "r²SCAN+rVV10": 297.4, "PBEsol": 301.1, "RPBE": 242.8, "LDA": 311.3}, {"member": "Ni", "r²SCAN+rVV10": 208.3, "PBEsol": 201.4, "RPBE": 158.2, "LDA": 215.3}, {"member": "Pt", "r²SCAN+rVV10": 139.8, "PBEsol": 152.1, "RPBE": 100.4, "LDA": 162.8}, {"member": "Rh", "note": "In r²SCAN+rVV10, spin lowers the thinner slab by 22 meV for each period of step, so that method's values, which are without spin, aren't of its lowest state. The other methods weren't tried with spin.", "r²SCAN+rVV10": 227.9, "PBEsol": 234.7, "RPBE": 180.2, "LDA": 249.4}, {"member": "fcc Co", "r²SCAN+rVV10": 187.4, "PBEsol": 225.4, "RPBE": 175.8, "LDA": 242.9}], "agreement": {"margin": 3.0, "all methods": {"on_each_member's_sign": {"agree": 7, "disagree": 0}, "on_each_pair's_order": {"agree": 19, "disagree": 2}}, "PBEsol against r²SCAN+rVV10": {"on_each_member's_sign": {"agree": 7, "disagree": 0}, "on_each_pair's_order": {"agree": 19, "disagree": 2}, "mean_difference": 6.04, "mean_absolute_difference_as_percent_of_the_mean_size": 6.1, "mean_absolute_difference_in_changes_between_members_as_percent_of_their_mean_size": 22.4}, "RPBE against r²SCAN+rVV10": {"on_each_member's_sign": {"agree": 7, "disagree": 0}, "on_each_pair's_order": {"agree": 19, "disagree": 1, "too_close_to_tell": 1}, "mean_difference": -38.8, "mean_absolute_difference_as_percent_of_the_mean_size": 20.8, "mean_absolute_difference_in_changes_between_members_as_percent_of_their_mean_size": 22.6}, "LDA against r²SCAN+rVV10": {"on_each_member's_sign": {"agree": 7, "disagree": 0}, "on_each_pair's_order": {"agree": 19, "disagree": 2}, "mean_difference": 16.9, "mean_absolute_difference_as_percent_of_the_mean_size": 10.4, "mean_absolute_difference_in_changes_between_members_as_percent_of_their_mean_size": 29.4}}}, {"quantity": "the step's dipole, in debye for each period", "methods_and_checks": [{"for": ["Al"], "about": "Single points in VASP on PBEsol's structures, each stretched to the method's own bulk lattice, at 0 K and with no reconstruction. The slabs are about 24 Å thick, with 0.6 eV of smearing. The k-mesh is about 1.4 times as dense each way as our usual one. The method missed our check against 13 measured step energies: r²SCAN+rVV10 was within 20% on Cu, Ag, Pt and Pb, but far off on TiN(111) and Nb(110). Its dipoles were 28% and 76% under two measured ones."}, {"for": ["Cu", "Ir", "Ni", "Pt", "Rh"], "about": "Single points in VASP on PBEsol's structures, each stretched to the method's own bulk lattice, at 0 K and with no reconstruction. The slabs are about 18 Å thick, with 0.3 eV of smearing. The method missed our check against 13 measured step energies: r²SCAN+rVV10 was within 20% on Cu, Ag, Pt and Pb, but far off on TiN(111) and Nb(110). Its dipoles were 28% and 76% under two measured ones."}, {"for": ["fcc Co"], "about": "Single points in VASP on PBEsol's structures, each stretched to the method's own bulk lattice, at 0 K and with no reconstruction. The slabs are about 18 Å thick, with 0.3 eV of smearing. The method missed our check against 13 measured step energies: r²SCAN+rVV10 was within 20% on Cu, Ag, Pt and Pb, but far off on TiN(111) and Nb(110). Its dipoles were 28% and 76% under two measured ones. For cobalt, r²SCAN+rVV10 may be unreliable. Unlike PBEsol, RPBE and the LDA, it puts the fcc crystal below the hcp one in our runs, and its energies of steps on fcc Co(100) are 53 to 71% above PBEsol's."}], "members": [{"member": "Al", "note": "The thinner slab moves PBEsol's dipole of -0.055 debye by 0.033, so the dipoles are only rough."}, {"member": "Cu", "r²SCAN+rVV10": 0.296, "PBEsol": 0.278, "RPBE": 0.26, "LDA": 0.267}, {"member": "Ir", "r²SCAN+rVV10": 0.374, "PBEsol": 0.359, "RPBE": 0.349, "LDA": 0.347}, {"member": "Ni", "PBEsol": 0.319, "RPBE": 0.29, "LDA": 0.308}, {"member": "Pt", "r²SCAN+rVV10": 0.285, "PBEsol": 0.275, "RPBE": 0.249, "LDA": 0.271}, {"member": "Rh", "note": "In r²SCAN+rVV10, spin lowers the thinner slab by 22 meV for each period of step, so that method's values, which are without spin, aren't of its lowest state. The other methods weren't tried with spin.", "r²SCAN+rVV10": 0.379, "PBEsol": 0.369, "RPBE": 0.348, "LDA": 0.359}, {"member": "fcc Co", "LDA": 0.412}]}]}